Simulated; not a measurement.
{"formula": "Sc3Ti4", "space_group": "P6_3/m", "property": "magnetic ground state among collinear orders", "method": {"name": "r²SCAN", "program": "dft", "known_error": "On metals with no moment on V to Ni or in an f shell in our tests, it told rightly whether a magnet has a net moment or is an antiferromagnet in 4 of 7, gave moments to 7 of 18 that have no magnetic order, and made weak magnets' moments several times too large. Its competing phases and elements may have used any of our builds. Put on one zero, their energies agreed within 0.13 meV per atom in nine of ten, but about one magnetic run in fifty ended in another state."}, "notes": ["The moments are spins alone, and a site's is that within a sphere whose radius is about 0.4 of its atom's shortest bond.", "A label such as Ti1 counts that element's sites, in the structure's order."], "caution": "Some of these results are doubtful; see the notes after them.", "structure": {"cell": {"a": 8.257, "c": 4.803}, "sites": [["Sc", "6h", 0.0593, 0.2565, 0.25], ["Ti", "2c", "1/3", "2/3", 0.25], ["Ti", "6h", 0.498, 0.3923, 0.25]], "relaxed_in": "r²SCAN", "starting_structure": "a calculated one from the Open Quantum Materials Database"}, "values": {"magnetic_order": "antiferromagnetic", "kind_of_order_is_decided_in_this_method": true, "net_moment_μB_per_formula_unit": 0.0, "site_moments_μB": {"Sc": [0.05, -0.05, 0.02, -0.02], "Ti1": [0.56, -0.56], "Ti2": [0.71, -0.71, 0.67, -0.67, 0.5, -0.5]}, "list_of_orders": [{"order": "the ground state's order (spins opposed in 2/3 of the Ti2–Ti2 pairs at 2.91 Å and 1/3 of the Ti1–Ti2 pairs at 2.93 Å)", "energy_meV_per_magnetic_atom": -5.3}, {"order": "spins opposed in 2/3 of the Ti2–Ti2 pairs at 2.91 Å and 2/3 of the Ti1–Ti2 pairs at 2.93 Å", "energy_meV_per_magnetic_atom": -5.1}, {"order": "parallel spins (0.2 to 0.6 μB on Ti)", "energy_meV_per_magnetic_atom": 0}]}, "ground_state": {"method": "r²SCAN", "program": "dft", "energy_above_hull_meV_per_atom": 83}, "notes_on_the_results": {"notes": ["By their coarse meshes of k-points, the list's energies can be several meV off.", "Spins are opposed in 2/3 of the Ti2–Ti2 pairs at 2.93 Å and in 1/3 of the Ti1–Ti2 pairs at 2.94 Å. DFT often gives a metal weak moments that the real one lacks, so this one's may not be real.", "This is the lowest state found from seven collinear starts. The list's distances and energies, per Ti, are from rougher runs with fewer k-points, on the structure relaxed from parallel spins. With the two compared states relaxed and with the full k-points, this state lies 7.1 meV per Ti below parallel spins. The list leaves out the state without moments, which lies at +1.5.", "In its magnetic order, a distortion strains the crystal by up to 0.4% and shifts atoms by up to 0.02 Å, which is averaged out in the structure that is given."]}}